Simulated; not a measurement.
{"formula": "Ca2MnFeO5", "space_group": "Pnma", "property": "infrared spectrum", "method": {"name": "r²SCAN+U (U = 1.7 eV on Mn and 2.5 eV on Fe), from the harmonic vibrations at Γ and the Born charges, with those charges from Berry phases, and with the electronic permittivity in HSE06", "program": "dft", "known_error": "In our tests of r²SCAN on 200 measured infrared and Raman lines of 41 crystals, half of the frequencies were within 1.6% and nine in ten within 7%, soft ones worst, but no intensity was compared with a measurement; none of those tests was on a magnet."}, "notes": ["By symmetry, the optical modes are 13Ag + 11B1g + 13B2g + 11B3g, seen in Raman spectra alone; 15B1u + 13B2u + 15B3u, seen in infrared spectra alone; and 14Au, seen in neither.", "Only a few kinds of bond are examined in naming a mode's motion, so it may also stretch others.", "The lines are at their harmonic, transverse frequencies. Stability away from Γ wasn't calculated. Intensities are areas, averaged over directions and for a mole of the formula as it's written. A relative one has the largest as 100, and is null where symmetry forbids the line. Brackets give the direction of the field that is absorbed. Only the main shares of the kinetic energy are given.", "The remaining notes are on the crystal's structure and ground state.", "In our tests on oxides, the gap in r²SCAN with a U missed measured ones by 0.5 eV on average, and was about as often too wide as too narrow.", "r²SCAN+U can choose the wrong magnetic order, or give one to a crystal that really has none."], "caution": "Some of these results are doubtful; see the notes after them.", "values": {"infrared_active_lines": 43, "strongest_line_cm-1": 593, "its_intensity_km_per_mol": 1146, "total_intensity_km_per_mol": 7812, "highest_polar_longitudinal_frequency_cm-1": 758, "lines": [{"frequency_cm-1": 75, "symmetry": "B2u (∥ b)", "relative_intensity": 0, "raman_active": false, "kinetic_energy": "Ca 42%, Mn 33%, O 25%"}, {"frequency_cm-1": 79, "symmetry": "Au", "relative_intensity": null, "raman_active": false, "kinetic_energy": "Mn 35%, Ca 33%, O 32%"}, {"frequency_cm-1": 93, "symmetry": "B2g", "relative_intensity": null, "raman_active": true, "kinetic_energy": "Fe 46%, Ca 30%, O 25%"}, {"frequency_cm-1": 95, "symmetry": "Ag", "relative_intensity": null, "raman_active": true, "kinetic_energy": "Fe 40%, Ca 32%, O 28%"}, {"frequency_cm-1": 109, "symmetry": "B1g", "relative_intensity": null, "raman_active": true, "kinetic_energy": "O 53%, Ca 41%"}, {"frequency_cm-1": 117, "symmetry": "Ag", "relative_intensity": null, "raman_active": true, "kinetic_energy": "O 48%, Ca 27%, Fe 25%"}, {"frequency_cm-1": 135, "symmetry": "B3u (∥ a)", "relative_intensity": 9, "raman_active": false, "kinetic_energy": "O 31%, Fe 24%, Ca 24%"}, {"frequency_cm-1": 138, "symmetry": "B3u (∥ a)", "relative_intensity": 1, "raman_active": false, "kinetic_energy": "Mn 49%, O 24%, Fe 16%"}, {"frequency_cm-1": 140, "symmetry": "B1u (∥ c)", "relative_intensity": 0, "raman_active": false, "kinetic_energy": "Ca 39%, Fe 24%, O 22%"}, {"frequency_cm-1": 143, "symmetry": "B1g", "relative_intensity": null, "raman_active": true, "kinetic_energy": "Ca 49%, Fe 27%, O 24%"}, {"frequency_cm-1": 146, "symmetry": "Au", "relative_intensity": null, "raman_active": false, "kinetic_energy": "Ca 83%"}, {"frequency_cm-1": 154, "symmetry": "Ag", "relative_intensity": null, "raman_active": true, "kinetic_energy": "O 61%, Fe 23%, Ca 16%"}, {"frequency_cm-1": 155, "symmetry": "B3u (∥ a)", "relative_intensity": 0, "raman_active": false, "kinetic_energy": "Fe 35%, Ca 31%, O 23%"}, {"frequency_cm-1": 163, "symmetry": "B3g", "relative_intensity": null, "raman_active": true, "kinetic_energy": "Ca 78%, O 22%"}, {"frequency_cm-1": 167, "symmetry": "B1u (∥ c)", "relative_intensity": 3, "raman_active": false, "kinetic_energy": "Ca 50%, Fe 24%, Mn 17%"}, {"frequency_cm-1": 173, "symmetry": "Au", "relative_intensity": null, "raman_active": false, "kinetic_energy": "Ca 61%, Mn 21%, O 18%"}, {"frequency_cm-1": 182, "symmetry": "B2g", "relative_intensity": null, "raman_active": true, "kinetic_energy": "Ca 36%, Fe 33%, O 31%"}, {"frequency_cm-1": 183, "symmetry": "B3g", "relative_intensity": null, "raman_active": true, "kinetic_energy": "O 51%, Ca 48%"}, {"frequency_cm-1": 186, "symmetry": "B1g", "relative_intensity": null, "raman_active": true, "kinetic_energy": "O 60%, Ca 27%"}, {"frequency_cm-1": 188, "symmetry": "B2u (∥ b)", "relative_intensity": 3, "raman_active": false, "kinetic_energy": "Mn 65%, Ca 16%"}, {"frequency_cm-1": 189, "symmetry": "B2g", "relative_intensity": null, "raman_active": true, "kinetic_energy": "O 48%, Ca 47%"}, {"frequency_cm-1": 192, "symmetry": "B2u (∥ b)", "relative_intensity": 0, "raman_active": false, "kinetic_energy": "Ca 50%, O 35%"}, {"frequency_cm-1": 198, "symmetry": "B1u (∥ c)", "relative_intensity": 0, "raman_active": false, "kinetic_energy": "Ca 39%, Fe 33%, O 20%"}, {"frequency_cm-1": 198, "symmetry": "B2u (∥ b)", "relative_intensity": 4, "raman_active": false, "kinetic_energy": "O 48%, Ca 43%"}, {"frequency_cm-1": 199, "symmetry": "Ag", "relative_intensity": null, "raman_active": true, "kinetic_energy": "Ca 49%, O 33%, Fe 18%"}, {"frequency_cm-1": 200, "symmetry": "B3g", "relative_intensity": null, "raman_active": true, "kinetic_energy": "O 39%, Fe 32%, Ca 30%"}, {"frequency_cm-1": 201, "symmetry": "Au", "relative_intensity": null, "raman_active": false, "kinetic_energy": "Fe 54%, O 39%"}, {"frequency_cm-1": 201, "symmetry": "B1u (∥ c)", "relative_intensity": 0, "raman_active": false, "kinetic_energy": "Mn 43%, Ca 31%, O 21%"}, {"frequency_cm-1": 204, "symmetry": "B3u (∥ a)", "relative_intensity": 26, "raman_active": false, "kinetic_energy": "Ca 46%, Mn 26%, O 24%"}, {"frequency_cm-1": 208, "symmetry": "B3g", "relative_intensity": null, "raman_active": true, "kinetic_energy": "Ca 60%, Fe 24%, O 16%"}, {"frequency_cm-1": 211, "symmetry": "B2g", "relative_intensity": null, "raman_active": true, "kinetic_energy": "Ca 66%, Fe 26%"}, {"frequency_cm-1": 214, "symmetry": "Au", "relative_intensity": null, "raman_active": false, "kinetic_energy": "Mn 71%, Ca 21%", "motion": "stretches Mn–O"}, {"frequency_cm-1": 214, "symmetry": "B1g", "relative_intensity": null, "raman_active": true, "kinetic_energy": "O 89%"}, {"frequency_cm-1": 228, "symmetry": "Au", "relative_intensity": null, "raman_active": false, "kinetic_energy": "Ca 55%, Mn 28%, O 16%"}, {"frequency_cm-1": 231, "symmetry": "B3u (∥ a)", "relative_intensity": 4, "raman_active": false, "kinetic_energy": "Ca 51%, Fe 23%, O 15%"}, {"frequency_cm-1": 235, "symmetry": "B1u (∥ c)", "relative_intensity": 1, "raman_active": false, "kinetic_energy": "Mn 58%, O 21%"}, {"frequency_cm-1": 238, "symmetry": "B1g", "relative_intensity": null, "raman_active": true, "kinetic_energy": "Ca 79%, O 18%"}, {"frequency_cm-1": 239, "symmetry": "B3g", "relative_intensity": null, "raman_active": true, "kinetic_energy": "Ca 57%, O 43%"}, {"frequency_cm-1": 242, "symmetry": "B2u (∥ b)", "relative_intensity": 13, "raman_active": false, "kinetic_energy": "Ca 41%, O 31%, Mn 23%"}, {"frequency_cm-1": 244, "symmetry": "Ag", "relative_intensity": null, "raman_active": true, "kinetic_energy": "O 55%, Ca 27%, Fe 18%"}, {"frequency_cm-1": 244, "symmetry": "B2g", "relative_intensity": null, "raman_active": true, "kinetic_energy": "Ca 73%, O 17%"}, {"frequency_cm-1": 247, "symmetry": "B1u (∥ c)", "relative_intensity": 9, "raman_active": false, "kinetic_energy": "Ca 60%, O 19%"}, {"frequency_cm-1": 255, "symmetry": "B3u (∥ a)", "relative_intensity": 17, "raman_active": false, "kinetic_energy": "O 44%, Ca 36%"}, {"frequency_cm-1": 260, "symmetry": "B2u (∥ b)", "relative_intensity": 31, "raman_active": false, "kinetic_energy": "Ca 53%, Fe 21%, O 21%"}, {"frequency_cm-1": 265, "symmetry": "Ag", "relative_intensity": null, "raman_active": true, "kinetic_energy": "O 56%, Ca 40%"}, {"frequency_cm-1": 265, "symmetry": "B1g", "relative_intensity": null, "raman_active": true, "kinetic_energy": "O 63%, Ca 35%"}, {"frequency_cm-1": 265, "symmetry": "Au", "relative_intensity": null, "raman_active": false, "kinetic_energy": "O 66%"}, {"frequency_cm-1": 269, "symmetry": "B3u (∥ a)", "relative_intensity": 0, "raman_active": false, "kinetic_energy": "Ca 40%, O 33%, Mn 17%"}, {"frequency_cm-1": 276, "symmetry": "Ag", "relative_intensity": null, "raman_active": true, "kinetic_energy": "Ca 50%, O 29%, Fe 21%"}, {"frequency_cm-1": 281, "symmetry": "B2g", "relative_intensity": null, "raman_active": true, "kinetic_energy": "O 49%, Ca 29%, Fe 22%"}, {"frequency_cm-1": 290, "symmetry": "B1u (∥ c)", "relative_intensity": 18, "raman_active": false, "kinetic_energy": "O 71%"}, {"frequency_cm-1": 299, "symmetry": "B3g", "relative_intensity": null, "raman_active": true, "kinetic_energy": "O 74%, Fe 18%"}, {"frequency_cm-1": 301, "symmetry": "B2g", "relative_intensity": null, "raman_active": true, "kinetic_energy": "O 82%"}, {"frequency_cm-1": 302, "symmetry": "Au", "relative_intensity": null, "raman_active": false, "kinetic_energy": "O 89%"}, {"frequency_cm-1": 306, "symmetry": "B1u (∥ c)", "relative_intensity": 7, "raman_active": false, "kinetic_energy": "O 86%"}, {"frequency_cm-1": 312, "symmetry": "B2u (∥ b)", "relative_intensity": 13, "raman_active": false, "kinetic_energy": "O 87%"}, {"frequency_cm-1": 317, "symmetry": "Ag", "relative_intensity": null, "raman_active": true, "kinetic_energy": "O 50%, Ca 50%"}, {"frequency_cm-1": 323, "symmetry": "B1g", "relative_intensity": null, "raman_active": true, "kinetic_energy": "O 55%, Ca 31%"}, {"frequency_cm-1": 323, "symmetry": "Au", "relative_intensity": null, "raman_active": false, "kinetic_energy": "O 78%"}, {"frequency_cm-1": 337, "symmetry": "B1u (∥ c)", "relative_intensity": 46, "raman_active": false, "kinetic_energy": "O 66%"}, {"frequency_cm-1": 344, "symmetry": "B2u (∥ b)", "relative_intensity": 51, "raman_active": false, "kinetic_energy": "O 71%, Mn 16%"}, {"frequency_cm-1": 346, "symmetry": "B3u (∥ a)", "relative_intensity": 0, "raman_active": false, "kinetic_energy": "O 72%, Fe 15%"}, {"frequency_cm-1": 347, "symmetry": "B3g", "relative_intensity": null, "raman_active": true, "kinetic_energy": "O 89%"}, {"frequency_cm-1": 350, "symmetry": "B1g", "relative_intensity": null, "raman_active": true, "kinetic_energy": "O 73%, Ca 17%"}, {"frequency_cm-1": 362, "symmetry": "Ag", "relative_intensity": null, "raman_active": true, "kinetic_energy": "O 76%, Fe 16%"}, {"frequency_cm-1": 365, "symmetry": "B2g", "relative_intensity": null, "raman_active": true, "kinetic_energy": "O 81%"}, {"frequency_cm-1": 367, "symmetry": "B3u (∥ a)", "relative_intensity": 35, "raman_active": false, "kinetic_energy": "O 73%, Mn 25%"}, {"frequency_cm-1": 373, "symmetry": "B2u (∥ b)", "relative_intensity": 14, "raman_active": false, "kinetic_energy": "O 70%, Mn 21%"}, {"frequency_cm-1": 374, "symmetry": "Au", "relative_intensity": null, "raman_active": false, "kinetic_energy": "O 77%, Mn 20%"}, {"frequency_cm-1": 376, "symmetry": "B1u (∥ c)", "relative_intensity": 34, "raman_active": false, "kinetic_energy": "O 74%, Mn 21%"}, {"frequency_cm-1": 392, "symmetry": "Au", "relative_intensity": null, "raman_active": false, "kinetic_energy": "O 88%"}, {"frequency_cm-1": 393, "symmetry": "B3g", "relative_intensity": null, "raman_active": true, "kinetic_energy": "O 92%"}, {"frequency_cm-1": 400, "symmetry": "B3u (∥ a)", "relative_intensity": 10, "raman_active": false, "kinetic_energy": "O 66%, Fe 20%"}, {"frequency_cm-1": 404, "symmetry": "Ag", "relative_intensity": null, "raman_active": true, "kinetic_energy": "O 83%, Fe 17%"}, {"frequency_cm-1": 410, "symmetry": "B2u (∥ b)", "relative_intensity": 5, "raman_active": false, "kinetic_energy": "Mn 55%, O 33%"}, {"frequency_cm-1": 412, "symmetry": "B3u (∥ a)", "relative_intensity": 9, "raman_active": false, "kinetic_energy": "Mn 60%, O 26%"}, {"frequency_cm-1": 416, "symmetry": "Au", "relative_intensity": null, "raman_active": false, "kinetic_energy": "Mn 80%"}, {"frequency_cm-1": 418, "symmetry": "B1u (∥ c)", "relative_intensity": 1, "raman_active": false, "kinetic_energy": "Mn 76%"}, {"frequency_cm-1": 435, "symmetry": "B1g", "relative_intensity": null, "raman_active": true, "kinetic_energy": "O 90%"}, {"frequency_cm-1": 439, "symmetry": "B2u (∥ b)", "relative_intensity": 4, "raman_active": false, "kinetic_energy": "O 74%, Mn 24%"}, {"frequency_cm-1": 440, "symmetry": "B2g", "relative_intensity": null, "raman_active": true, "kinetic_energy": "O 76%, Fe 23%", "motion": "stretches Fe–O"}, {"frequency_cm-1": 445, "symmetry": "B1u (∥ c)", "relative_intensity": 8, "raman_active": false, "kinetic_energy": "O 76%, Fe 24%", "motion": "stretches Fe–O"}, {"frequency_cm-1": 449, "symmetry": "B1g", "relative_intensity": null, "raman_active": true, "kinetic_energy": "O 100%", "motion": "stretches Mn–O"}, {"frequency_cm-1": 449, "symmetry": "Ag", "relative_intensity": null, "raman_active": true, "kinetic_energy": "O 100%", "motion": "stretches Mn–O"}, {"frequency_cm-1": 474, "symmetry": "B3u (∥ a)", "relative_intensity": 0, "raman_active": false, "kinetic_energy": "O 73%, Mn 19%"}, {"frequency_cm-1": 485, "symmetry": "B3g", "relative_intensity": null, "raman_active": true, "kinetic_energy": "O 100%"}, {"frequency_cm-1": 487, "symmetry": "B2g", "relative_intensity": null, "raman_active": true, "kinetic_energy": "O 98%"}, {"frequency_cm-1": 558, "symmetry": "B3u (∥ a)", "relative_intensity": 21, "raman_active": false, "kinetic_energy": "O 88%", "motion": "stretches Fe–O"}, {"frequency_cm-1": 558, "symmetry": "Ag", "relative_intensity": null, "raman_active": true, "kinetic_energy": "O 88%", "motion": "stretches Fe–O"}, {"frequency_cm-1": 560, "symmetry": "B2g", "relative_intensity": null, "raman_active": true, "kinetic_energy": "O 85%", "motion": "stretches Fe–O"}, {"frequency_cm-1": 564, "symmetry": "B1u (∥ c)", "relative_intensity": 46, "raman_active": false, "kinetic_energy": "O 85%", "motion": "stretches Fe–O"}, {"frequency_cm-1": 593, "symmetry": "B2u (∥ b)", "relative_intensity": 0, "raman_active": false, "kinetic_energy": "O 87%", "motion": "stretches Mn–O"}, {"frequency_cm-1": 593, "symmetry": "B3u (∥ a)", "relative_intensity": 100, "raman_active": false, "kinetic_energy": "O 87%", "motion": "stretches Mn–O"}, {"frequency_cm-1": 606, "symmetry": "Au", "relative_intensity": null, "raman_active": false, "kinetic_energy": "O 89%", "motion": "stretches Mn–O"}, {"frequency_cm-1": 607, "symmetry": "B1u (∥ c)", "relative_intensity": 74, "raman_active": false, "kinetic_energy": "O 92%", "motion": "stretches Mn–O"}, {"frequency_cm-1": 608, "symmetry": "B3g", "relative_intensity": null, "raman_active": true, "kinetic_energy": "O 77%, Fe 23%", "motion": "stretches Fe–O"}, {"frequency_cm-1": 620, "symmetry": "Au", "relative_intensity": null, "raman_active": false, "kinetic_energy": "O 78%, Fe 21%", "motion": "stretches Fe–O"}, {"frequency_cm-1": 655, "symmetry": "B2u (∥ b)", "relative_intensity": 60, "raman_active": false, "kinetic_energy": "O 75%, Fe 24%", "motion": "stretches Fe–O"}, {"frequency_cm-1": 663, "symmetry": "B2g", "relative_intensity": null, "raman_active": true, "kinetic_energy": "O 99%", "motion": "stretches Fe–O"}, {"frequency_cm-1": 667, "symmetry": "B1u (∥ c)", "relative_intensity": 0, "raman_active": false, "kinetic_energy": "O 100%", "motion": "stretches Fe–O"}, {"frequency_cm-1": 672, "symmetry": "Ag", "relative_intensity": null, "raman_active": true, "kinetic_energy": "O 93%", "motion": "stretches Fe–O"}, {"frequency_cm-1": 676, "symmetry": "B3u (∥ a)", "relative_intensity": 1, "raman_active": false, "kinetic_energy": "O 93%", "motion": "stretches Fe–O and Mn–O"}, {"frequency_cm-1": 722, "symmetry": "B1g", "relative_intensity": null, "raman_active": true, "kinetic_energy": "O 76%, Fe 23%", "motion": "stretches Fe–O"}, {"frequency_cm-1": 758, "symmetry": "B2g", "relative_intensity": null, "raman_active": true, "kinetic_energy": "O 100%", "motion": "stretches Mn–O"}, {"frequency_cm-1": 760, "symmetry": "B3g", "relative_intensity": null, "raman_active": true, "kinetic_energy": "O 99%", "motion": "stretches Mn–O"}]}, "structure": {"cell": {"a": 5.283, "b": 15.433, "c": 5.426}, "sites": [["Ca", "8d", 0.0228, 0.1109, 0.4804], ["Mn", "4a", 0, 0, 0], ["Fe", "4c", 0.0534, 0.25, 0.9404], ["O", "4c", 0.4121, 0.25, 0.8854], ["O", "8d", 0.0288, 0.6425, 0.9319], ["O", "8d", 0.226, 0.5142, 0.2749]], "relaxed_in": "r²SCAN+U (U = 1.7 eV on Mn and 2.5 eV on Fe)", "starting_structure": "a calculated one from the Materials Project"}, "ground_state": {"method": "r²SCAN+U", "program": "dft", "energy_above_hull_meV_per_atom": 6, "magnetic_order": "antiferromagnetic"}, "notes_on_the_results": {"notes": ["Those differ slightly, which adds to the error of any difference between the runs, and can by itself fail a check.", "The field's k-mesh was a little too coarse. So HSE06's response is corrected by half of the change that PBEsol+U shows from that mesh to a converged one, since HSE06's electronic permittivity changed by about that share in our tests. Uncorrected, the mean electronic permittivity is 4.30. In our tests HSE06's electronic permittivity was 5% below the measured one in MnO, and 7 to 25% below PBEsol+U's in four oxides.", "The Born charges, as means over directions and each element's atoms, are 2.48 for Ca, 3.96 for Mn, 2.63 for Fe and −2.31 for O. A line's dipole needn't follow from the mean Born charges, since their principal values run from 2.91 to 4.70 for Mn and from −4.22 to −1.49 for O."]}, "run_times": {"this_property": ["r²SCAN+U finite-difference Γ-point phonons with their ground state (36 atoms, 32 k-points, spin-polarised): 20 min on 16 vCPUs (AMD EPYC).", "r²SCAN+U single point with Berry-phase polarisation, 30 runs (36 atoms, 72 k-points, spin-polarised): 54 to 92 s each on 16 vCPUs (AMD EPYC), summing to 38 min.", "HSE06 single point (36 atoms, 12 k-points, spin-polarised): 7.4 min on 16 vCPUs (AMD EPYC).", "HSE06 DFPT permittivity and Born charges with their ground state (36 atoms, 12 k-points, spin-polarised): 34 min on 32 vCPUs (Intel Xeon).", "PBEsol+U single point, 2 runs (36 atoms, 18 k-points, spin-polarised): 29 to 35 s each on 4 vCPUs (AMD EPYC).", "PBEsol+U single point (36 atoms, 100 k-points, spin-polarised): 35 s on 16 vCPUs (AMD EPYC).", "PBEsol+U search for the lowest filling of the orbitals (36 atoms, 9 k-points, spin-polarised, light settings): 28 s on 4 vCPUs (AMD EPYC).", "PBEsol+U single point with band energies, 2 runs (36 atoms, 100 k-points, spin-polarised): 47 s (bands at 11 k-points) and 74 s (bands at 64 k-points) on 16 vCPUs (AMD EPYC).", "PBEsol+U DFPT permittivity and Born charges with their ground state (36 atoms, 12 k-points, spin-polarised): 5.6 min on 16 vCPUs (AMD EPYC).", "PBEsol+U DFPT permittivity and Born charges with their ground state (36 atoms, 50 k-points, further k-points of its own for the field's response, spin-polarised): 4.4 min on 16 vCPUs (AMD EPYC).", "Together these used 39 vCPU-hours."]}}